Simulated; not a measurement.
{"formula": "CuGeAsS", "space_group": "R3m", "property": "lattice thermal conductivity", "of": {"temperature_K": 300}, "method": {"name": "the phonons' Boltzmann equation with three-phonon, four-phonon and isotope scattering but none by electrons, and wave-like tunnelling between branches, on forces from r²SCAN", "program": "The DFT code, phono3py 4.13 and FourPhonon 1.3, with our own scripts for the force constants", "known_error": "In our test of r²SCAN near 300 K on 44 crystals that are bonded in three dimensions, it lay typically 13% above single crystals' measured values and 50% above polycrystals', and one in ten was off by a factor of 2. None of those was a metal or a magnet, or held hydrogen."}, "notes": ["The crystal is taken as perfectly ordered, and any mixing of its elements on one kind of site, as in a solid solution, would usually lower the conductivity, and greatly if their masses differ widely.", "The conductivity is a mean over directions, for the perfect lattice as it is at 0 K, whether or not that survives to this temperature.", "The force constants were fitted to the forces in 150 randomly displaced supercells, without the long-range forces of Born charges, which need a gap.", "In r²SCAN the crystal has no gap, or one of under 0.1 eV. Heat that electrons carry, which is most of a good metal's, is left out, and so is their scattering of phonons. In our test, InAs, InSb and black phosphorus, whose calculated gaps are under 0.1 eV, came within 13% of their measured conductivities. Cu, TiC and θ-TaN came within 15% of the lattice's part in published calculations that have that scattering, but W was 4 times as high. Al was about 2 to 3.5 times as high as published even without it. TiN, HfN, TaC and NbC, which were checked for their high values, were 4 to 9 times as high as published lattice parts.", "The strongest bonds set the cubic forces' share, which says little of a loosely held atom.", "The carriers' medians are weighted by the heat that each mode carries, and that of the free path needn't be the product of the other two. These medians follow whichever modes still carry the heat, so more scattering can raise them.", "Branches are counted from the lowest at each wavevector.", "The phonons' mesh has 3,249 wavevectors, and a listed mode's share of the heat is that of all its equivalent wavevectors together. The modes nearest Γ also stand for the longer waves that the mesh misses, so their shares, and those of the lowest frequencies, depend on the mesh.", "Tunnelling between branches is in the conductivity, and is left out of the shares of the heat and of the medians.", "The grains' walls are taken to scatter every phonon. The values by axis within one grain have the bulk crystal's tunnelling.", "The heat capacity and the diffusivity too are the vibrations' alone.", "The supercells' electrons are smeared by 0.2 eV, which weakens any anomaly that comes from the Fermi surface.", "Wavevectors q are in the reciprocal axes of the conventional cell.", "The remaining notes are on the crystal's structure and ground state.", "r²SCAN puts Cu's and Ag's filled d levels too high, so such a compound's gap is typically 0.6 to 1.1 eV too narrow, and can close."], "values": {"conductivity_W_per_m_K": 15, "conductivity_by_axis_W_per_m_K": {"a": 15, "b": 15, "c": 13}, "isotopically_pure_conductivity_W_per_m_K": 15, "conductivity_in_100_nm_grains_W_per_m_K": 6.4, "conductivity_by_axis_within_one_100_nm_grain_W_per_m_K": {"a": 7.2, "b": 7.2, "c": 4.7}, "frequency_below_which_heat_is_carried_in_100_nm_grains_cm-1": {"50%": 71, "90%": 117}, "percent_of_heat_by_the_lowest_three_branches_in_100_nm_grains": 68, "lattice_thermal_diffusivity_mm2_per_s": 7.7, "isochoric_heat_capacity_MJ_per_m3_K": 1.9, "heat_carriers": {"median_free_path_nm": 180, "median_speed_km_per_s": 2.6, "median_lifetime_ps": 62, "percent_of_heat_capacity_that_carries_half_the_heat": 0.81}, "frequency_below_which_heat_is_carried_cm-1": {"50%": 45, "90%": 101}, "percent_of_heat_by_frequency_cm-1": {"0 to 20": 11, "20 to 40": 29, "40 to 60": 27, "60 to 80": 12, "80 to 100": 10, "100 to 120": 6, "over 120": 4}, "percent_of_heat_by_branch": {"1": 30, "2": 30, "3": 23, "4": 8, "5": 7, "6": 0, "7 to 12": 1}, "modes_that_carry_the_most_heat": [{"branch": 2, "at": "q = (1/19, 0, 0)", "equivalent_wavevectors": 6, "frequency_cm-1": 15, "speed_km_per_s": 2.8, "lifetime_ps": 500, "percent_of_heat": 4.4}, {"branch": 3, "at": "q = (1/19, 0, 0)", "equivalent_wavevectors": 6, "frequency_cm-1": 27, "speed_km_per_s": 5.2, "lifetime_ps": 140, "percent_of_heat": 3.9}, {"branch": 1, "at": "q = (1/19, 0, 0)", "equivalent_wavevectors": 6, "frequency_cm-1": 13, "speed_km_per_s": 2.6, "lifetime_ps": 400, "percent_of_heat": 2.8}, {"branch": 3, "at": "q = (1/19, 0, 1/3)", "equivalent_wavevectors": 6, "frequency_cm-1": 38, "speed_km_per_s": 4.8, "lifetime_ps": 110, "percent_of_heat": 2.8}, {"branch": 3, "at": "q = (0, 1/19, 1/3)", "equivalent_wavevectors": 6, "frequency_cm-1": 40, "speed_km_per_s": 4.8, "lifetime_ps": 100, "percent_of_heat": 2.5}, {"branch": 3, "at": "q = (0, 0, 1/3)", "equivalent_wavevectors": 2, "frequency_cm-1": 32, "speed_km_per_s": 5.4, "lifetime_ps": 170, "percent_of_heat": 2.3}, {"branch": 2, "at": "q = (1/19, 0, 1/3)", "equivalent_wavevectors": 6, "frequency_cm-1": 24, "speed_km_per_s": 3.2, "lifetime_ps": 190, "percent_of_heat": 2.1}, {"branch": 2, "at": "q = (1/19, 1/19, 1/3)", "equivalent_wavevectors": 12, "frequency_cm-1": 33, "speed_km_per_s": 3.0, "lifetime_ps": 140, "percent_of_heat": 2.1}], "heat_capacity_weighted_anharmonic_linewidth_percent_of_frequency": 1.4, "cubic_forces_at_classical_thermal_displacements_percent_of_harmonic": 18, "four_phonon_percent_of_heat_carrying_phonons_scattering": 14, "tunnelling_percent_of_conductivity": 1}, "structure": {"cell": {"a": 3.843, "c": 18.811}, "sites": [["Cu", "3a", 0, 0, 0], ["Ge", "3a", 0, 0, 0.4823], ["As", "3a", 0, 0, 0.8728], ["S", "3a", 0, 0, 0.3642]], "relaxed_in": "r²SCAN", "starting_structure": "a calculated one from the Alexandria database"}, "ground_state": {"method": "r²SCAN", "program": "dft", "energy_above_hull_meV_per_atom": 0, "magnetic_order": "none"}, "notes_on_the_results": {"notes": ["The conductivity would be 17% higher without four-phonon scattering, and unchanged in the relaxation-time approximation.", "Our own correction for the longest sound waves, which phono3py's mesh samples poorly, gives 12% of the conductivity.", "By the fitted force constants, the lowest optical mode at Γ is 66 cm⁻¹, moving the atoms mostly perpendicular to c, with 46% of its kinetic energy on Cu, 20% on As, 19% on Ge and 15% on S; and the lowest mode of the waves that double the cell, at q = (0, 0, 3/2), is 47 cm⁻¹, moving the atoms mostly perpendicular to c, with 43% of its kinetic energy on Ge, 38% on As and 13% on Cu.", "A separate calculation of its harmonic spectrum, by frozen waves, found no imaginary mode at its own wavevectors."]}, "run_times": {"this_property": ["Drawing of randomly displaced supercells: 1 s on 4 vCPUs (AMD EPYC).", "r²SCAN single point, 152 runs: from 8 s (16 atoms, 4×4×4 k-mesh) to 49 s (32 atoms, 90 k-points) on 16 vCPUs (AMD EPYC), summing to 47 min.", "r²SCAN single point, 2 runs (16 atoms, 49 k-points): 23 to 24 s each on 4 vCPUs (AMD EPYC).", "phono3py and FourPhonon, phonon Boltzmann transport with three-phonon scattering and randomly sampled four-phonon processes, after a fit of force constants to given forces (4 atoms, 3,249 three-phonon q-points): 2.0 min on 16 vCPUs (AMD EPYC).", "Together these used 13 vCPU-hours."]}}